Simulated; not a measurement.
{"formula": "FeP4", "space_group": "P2_1/c", "property": "relaxed structure and ground state", "method": {"name": "BEEF-vdW", "program": "VASP 6.6.1", "in_general": "The crystal is relaxed with density functional theory in VASP, a plane-wave PAW code, using BEEF-vdW, a nonlocal van der Waals functional that was trained on molecules, solids and surfaces, with spin. DFT starts from a learned potential's guess (PET-MAD or PET-OMat) where that lies near the starting structure, and from the starting structure too where the guess goes far. A few collinear magnetic orders are tried wherever a moment survives, and the relaxation keeps the starting symmetry unless such an order lowers it. All this is at 0 K, for perfectly ordered crystals, without zero-point energy, spin–orbit coupling or a Hubbard U. VASP gives the energies, forces and stresses, and our own optimiser moves the atoms and the cell, with the stress corrected for the finite cutoff."}, "values": {"volume_Å3_per_atom": 14.61, "density_g_per_cm3": 4.09, "formation_energy_eV_per_atom": -0.329, "band_gap_eV": 0.94, "least_direct_gap_eV": 0.97, "magnetic_order": "none"}, "structure": {"cell": {"a": 4.634, "b": 13.718, "c": 7.037, "beta": 101.51}, "sites": [["Fe", "2a", 0, 0, 0], ["Fe", "4e", 0.1411, 0.1697, 0.3815], ["P", "4e", 0.0734, 0.7251, 0.8645], ["P", "4e", 0.1967, 0.5538, 0.2504], ["P", "4e", 0.2642, 0.6131, 0.6954], ["P", "4e", 0.3454, 0.1072, 0.1466], ["P", "4e", 0.3689, 0.0557, 0.5709], ["P", "4e", 0.4926, 0.2192, 0.969]], "relaxed_in": "BEEF-vdW", "starting_structure": "a calculated one from the Materials Project", "before_relaxation": {"space_group": "P2_1/c", "cell": {"a": 4.608, "b": 13.618, "c": 6.985, "beta": 101.53}, "sites": [["Fe", "2a", 0, 0, 0], ["Fe", "4e", 0.1422, 0.1695, 0.3813], ["P", "4e", 0.0733, 0.7249, 0.8643], ["P", "4e", 0.1967, 0.5535, 0.2505], ["P", "4e", 0.264, 0.613, 0.6954], ["P", "4e", 0.3458, 0.1073, 0.1465], ["P", "4e", 0.3687, 0.0559, 0.5707], ["P", "4e", 0.4926, 0.2193, 0.9687]]}}, "notes_on_the_results": {"notes": ["Relaxed FeP₄: space group P2_1/c, 30 atoms in the primitive cell, 14.61 Å³ per atom, 4.09 g/cm³", "Neighbours: Fe1 and Fe2 have 6 P at 2.18 to 2.34 Å [FeP₆ octahedron, angles 78 to 102°]. P1, P2 and P4 have 2 P at 2.17 to 2.25 Å and 2 Fe at 2.23 to 2.34 Å. P3, P5 and P6 have 3 P at 2.17 to 2.30 Å and 1 Fe at 2.18 to 2.26 Å. The shortest Fe–Fe distance is 3.51 Å.", "Formation energy: −0.329 eV per atom, from ferromagnetic bcc Fe (space group Im-3m) and black P (space group Cmce; measured enthalpies usually start from red P or else from white P, which lies higher).", "Magnetism: no moments survive from a start with parallel spins.", "Band gap (BEEF-vdW): 0.94 eV, indirect, from a point near k = (0.19, 0, −0.39) to a point near k = (0.2, 0, −0.25). At their nearest, the two edges' k-points lie 0.13 Å⁻¹ apart. The least direct gap is 0.97 eV, at a point near k = (0.21, 0, −0.33). Here k is in the reciprocal axes of the conventional cell."]}, "run_times": {"this_calculation": ["The learned potential PET-OMat, first guess at the structure, which DFT may not use (30 atoms): 12 s on 4 vCPUs (AMD EPYC).", "VASP, BEEF-vdW single point, 2 runs (30 atoms): 2.7 min (12 k-points, spin-polarised, light settings) and 4.9 min (56 k-points) on 32 vCPUs (AMD EPYC).", "The learned potential PET-OMat, finite-difference Hessian to precondition DFT's relaxation (30 atoms): 11 s on 4 vCPUs (AMD EPYC).", "VASP, BEEF-vdW relaxation (30 atoms, 12 k-points, 4 steps): 6.2 min on 32 vCPUs (AMD EPYC).", "VASP, BEEF-vdW single point with band energies (30 atoms, 20 k-points, bands at 150 k-points): 21 min on 32 vCPUs (AMD EPYC).", "Together these used 19 vCPU-hours."]}}